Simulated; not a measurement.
{"formula": "Ca2ZnPtO6", "space_group": "P2_1/c", "property": "electric field gradients and quadrupole couplings", "method": {"name": "r²SCAN", "program": "dft", "known_error": "In our tests on 74 crystals, none a known magnet or with a U, 83 quadrupole couplings lay typically 10% from the measured ones, but small ones can be far off, and in four salts with nearly degenerate d orbitals Fe's Mössbauer splittings were mostly 1.6 to 3 times too large."}, "notes": ["The gradients are for atoms at rest. Vzz is the tensor's principal value of largest size. A coupling is the size of eQVzz/h, for the isotope's tabulated quadrupole moment Q (Stone, IAEA, INDC(NDS)-0833, 2021). A site's number counts its element's sites in the structure's order.", "Spin–orbit coupling is left out, which can move the gradients at and beside Pt. In our tests it moved some heavy elements' by next to nothing, and Bi's in Bi₂Se₃ by over half.", "The gradients are those of the magnetic state, whose order, uneven filling of the orbitals or slight distortion can give a site a gradient or an asymmetry that the structure's symmetry forbids. Where it makes a site's atoms differ, the largest is given. An NQR line leaves out the hyperfine field of that order, which would split it.", "The remaining notes are on the crystal's structure and ground state.", "Without a U, r²SCAN can turn an insulating oxide or halide with moments into a metal.", "The magnetic orders were compared without spin–orbit coupling, which is strong on Pt, and can change which is lowest.", "r²SCAN can give a metal moments that are too large, or that the real one lacks, and can choose the wrong order."], "caution": "Some of these results are doubtful; see the notes after them.", "structure": {"cell": {"a": 5.393, "b": 5.614, "c": 9.351, "beta": 125.09}, "sites": [["Ca", "4e", 0.233, 0.0631, 0.7482], ["Zn", "2a", 0, 0, 0], ["Pt", "2d", 0.5, 0, 0.5], ["O", "4e", 0.1554, 0.1922, 0.4512], ["O", "4e", 0.2603, 0.7094, 0.4469], ["O", "4e", 0.354, 0.0313, 0.2547]], "relaxed_in": "r²SCAN", "starting_structure": "a calculated one from the Alexandria database"}, "values": {"sites": {"Ca": {"Vzz_1e21_V_per_m2": -2.23, "asymmetry": 0.29, "isotope": "43Ca", "quadrupole_coupling_size_MHz": 2.2, "highest_NQR_line_MHz": 0.467}, "Zn": {"Vzz_1e21_V_per_m2": -1.81, "asymmetry": 0.5, "Vzz_axis": "towards a neighbouring O", "isotope": "67Zn", "quadrupole_coupling_size_MHz": 5.33, "highest_NQR_line_MHz": 1.53}, "Pt": {"Vzz_1e21_V_per_m2": null}, "O1": {"Vzz_1e21_V_per_m2": 11.5, "asymmetry": 0.16, "isotope": "17O", "quadrupole_coupling_size_MHz": 7.1, "highest_NQR_line_MHz": 2.12}, "O2": {"Vzz_1e21_V_per_m2": 11.3, "asymmetry": 0.11, "isotope": "17O", "quadrupole_coupling_size_MHz": 6.98, "highest_NQR_line_MHz": 2.09}, "O3": {"Vzz_1e21_V_per_m2": 11.9, "asymmetry": 0.16, "isotope": "17O", "quadrupole_coupling_size_MHz": 7.39, "highest_NQR_line_MHz": 2.21}}}, "ground_state": {"method": "r²SCAN", "program": "dft", "energy_above_hull_meV_per_atom": 78, "magnetic_order": "ferromagnetic"}, "notes_on_the_results": {"notes": ["In 10²¹ V/m², Vzz comes out as −3.27 (asymmetry 0.69) at Pt. That isn't given as a value, since it's what is left of large parts that cancel, on which our codes have disagreed.", "At Ca, O1, O2 and O3, a coarser mesh of k-points may change the gradient by up to a quarter, or by 0.04 × 10²¹ V/m² where it is small.", "The remaining notes are on the crystal's structure and ground state.", "By the formula's charges, its Pt has four 5d electrons, and in an octahedron spin–orbit coupling usually leaves such an ion with no moment (J = 0). So the real crystal may well have no moments on Pt, and no order of them. In our tests K₂OsBr₆ and Ba₂YIrO₆ kept their moments even with the coupling, though both are really non-magnetic (Warzanowski et al., doi:10.1103/PhysRevB.108.125120, 2023; and Hammerath et al., arXiv:1707.06027, 2017).", "Spin–orbit coupling takes the ground state's largest spin moment from 0.56 to 0.37 μB."]}, "run_times": {"this_property": ["r²SCAN single point with electric field gradients, 2 runs (20 atoms, spin-polarised): 61 s (378 k-points) and 1.8 min (768 k-points) on 16 vCPUs (AMD EPYC)."]}}